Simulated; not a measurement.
{"material": "amorphous SiO₂/largely crystalline HfO₂ with an oxide layer of Ce", "family": "dipole layers between amorphous silica and largely crystalline hafnia", "design": {"dopant": "Ce", "codopant": null, "share": 50}, "added_cations_1e14_per_cm2": {"Ce": 7.26}, "method": "Learned potentials made this structure. NEP89 quenched the two films, and PET-MAD relaxed them, and then, with every mass set to 25 u, melted the middle of the stack at 5000 K, held it at 3200 K for 4.5 ps, cooled it to 1400 K in 9 ps and then to 100 K, and relaxed it. r²SCAN at 500 eV (PAW, Γ point, dipole correction) then relaxed it for up to 12 steps, towards 0.12 eV/Å. Atoms tagged 0 stayed where the potentials put them, and those tagged 2 moved as one body. The undoped stacks' and crystalline oxides' values were calculated beforehand in the DFT code, with the same PAW files. A threshold shift is the vacuum step of a blank, which is the same stack with a layer of HfO₂, less this stack's.", "check_against_measurements": "This method missed its check: for six elements, differences between mean shifts were 0.32 V off, where 0.25 was allowed and predicting no change gives 0.44. That supports a large change's direction, and not its size. The other quantities are unchecked. No measured shift was compared for Ce.", "limits": "There is no silicon channel, gate metal or fixed charge, and the layer was put at the interface by hand. The potentials have no explicit long-range electrostatics. PET-MAD's energies favour large dipoles more than r²SCAN's do, so it probably exaggerates differences between layers. The slab's free faces can set its gap. The melt's height is fixed by an assumed volume for each oxide, which the added thickness mostly repeats.", "note": "This is one small glass. Its step scatters from glass to glass by 0.6 to 1.2 V, depending on the layer, so only the mean of many is a prediction. A state's shares are as the DFT code divides it among the atoms, and another division would give other shares.", "zero_of_the_shifts": "The blank only adds HfO₂ to HfO₂, which should shift nothing, yet its vacuum step lies 0.26 ± 0.05 V from that of the stack with no layer, for an unknown cause. So the zero of these shifts is unsure by about that much, and those from the blank were mostly more negative than the measured ones.", "threshold_shift_of_all_cells_V": {"mean": -0.481, "standard_error": 0.057, "cells": 124, "mean_from_the_stack_with_no_layer": -0.22}, "r2SCAN": {"vacuum_step_hafnia_less_silica_eV": -1.035, "slab_gap_eV": 1.243, "highest_filled_state_shares": {"O": 0.67, "Si": 0.01, "Hf": 0.0, "Ce": 0.32}, "lowest_empty_state_shares": {"O": 0.03, "Si": 0.0, "Hf": 0.0, "Ce": 0.97}, "threshold_shift_V": -0.509, "largest_force_left_eV_per_angstrom": 0.1, "dopants": {"Ce": {"effective_coordination_number": 5.15, "oxygen_bond_angstrom": 2.226, "share_of_its_oxygens_on_Si": 0.44, "share_of_its_oxygens_on_Hf": 0.56}}, "Si_O_Si_bridges": 40, "oxygens_on_one_Si": 16, "O_O_bonds": 0}, "structure_from_the_learned_potentials": {"cell_angstrom": [10.5, 10.5, 29.0], "elements": "O Si Si Si O O O Si O O O O O O O Si O O Si Si O O Si O O Si O O Si O Si O Si O Si O O O Si O O O O O Si Si O O O Si O O O O Si O O Si O O O O O Si O Si O Si Si Si O O O O O Hf O Hf O O Hf Hf Hf Hf Hf O O O Hf O O O O Hf O Hf O O O O O O O O O O O O O Hf O Hf Hf O Hf Hf O O O O Hf Hf O O O Hf O O Hf O Hf Hf Hf O O O Hf O O O O Hf O O O O O Ce Ce Ce O O O Ce O Ce O Ce O O O O O Ce O Ce O O", "tags": "111010100110101011000100100011101000011111101111011010101000010100111010111121111111212121222221221212221222122122211111211122211122221122122121111111111111111111111111", "positions_angstrom": [[0.371, 8.104, 12.756], [5.941, 9.761, 10.068], [0.987, 9.146, 11.589], [6.634, 8.382, 7.374], [4.622, 0.547, 16.345], [3.826, 2.789, 8.689], [7.007, 10.048, 11.27], [9.465, 2.589, 8.142], [0.504, 2.255, 7.678], [8.547, 6.914, 13.506], [1.009, 8.47, 10.126], [0.215, 10.23, 7.635], [4.752, 8.835, 10.738], [9.564, 5.928, 5.954], [5.184, 0.626, 9.6], [0.152, 10.073, 6.0], [7.212, 1.631, 12.878], [5.843, 3.0, 10.435], [8.408, 1.641, 5.705], [4.251, 2.934, 7.149], [5.741, 6.997, 7.376], [2.308, 9.876, 15.157], [5.97, 5.375, 7.297], [7.142, 5.053, 6.233], [7.948, 4.399, 11.002], [5.689, 0.572, 5.967], [8.088, 7.968, 6.831], [10.138, 7.206, 8.265], [10.424, 1.332, 10.784], [10.459, 5.472, 12.547], [6.475, 4.493, 10.341], [8.391, 1.663, 7.34], [4.6, 2.096, 9.972], [6.766, 9.087, 8.816], [2.854, 0.858, 6.013], [1.548, 0.157, 5.341], [4.211, 0.313, 5.297], [1.252, 1.022, 9.859], [0.122, 7.141, 9.79], [1.326, 4.764, 15.43], [2.48, 6.223, 12.668], [6.969, 9.769, 14.022], [1.967, 3.868, 11.647], [4.683, 4.481, 6.85], [9.729, 6.934, 12.429], [4.1, 9.218, 12.202], [4.284, 8.021, 13.281], [9.381, 2.007, 9.688], [3.076, 2.492, 6.088], [3.386, 9.959, 16.358], [1.072, 5.901, 10.254], [6.43, 4.784, 8.733], [9.358, 7.182, 10.859], [9.149, 4.119, 7.745], [8.053, 6.758, 15.06], [2.651, 0.53, 7.623], [10.403, 10.361, 11.585], [9.586, 7.378, 6.731], [9.504, 0.503, 5.306], [8.792, 3.213, 5.306], [6.974, 1.133, 5.116], [3.625, 2.019, 11.264], [6.045, 9.573, 6.461], [3.037, 2.943, 12.455], [5.433, 1.809, 7.004], [8.686, 4.574, 6.251], [9.601, 0.15, 15.004], [6.559, 0.177, 12.731], [1.448, 5.369, 11.78], [1.196, 0.878, 8.257], [4.906, 0.045, 12.713], [10.424, 8.464, 5.834], [8.506, 2.791, 20.204], [1.462, 0.08, 19.98], [1.424, 2.78, 20.164], [10.246, 3.821, 16.318], [10.166, 1.448, 22.068], [3.177, 4.09, 19.688], [4.962, 8.231, 20.303], [8.401, 2.737, 16.61], [1.362, 1.461, 18.466], [10.194, 4.222, 19.799], [10.15, 9.478, 19.765], [6.602, 9.401, 19.706], [6.666, 5.226, 23.457], [1.447, 5.322, 19.981], [4.918, 9.178, 23.822], [8.392, 5.3, 19.815], [4.918, 7.81, 22.351], [6.692, 5.32, 17.728], [3.162, 3.976, 21.871], [6.666, 6.694, 22.063], [10.17, 3.976, 21.874], [10.166, 5.225, 23.46], [3.164, 1.447, 22.066], [5.046, 1.623, 18.097], [4.913, 3.929, 23.822], [1.419, 9.175, 23.823], [4.871, 5.342, 19.617], [10.165, 6.695, 22.067], [4.899, 2.852, 20.2], [1.418, 3.928, 23.834], [1.415, 1.118, 23.884], [8.416, 1.122, 23.882], [10.246, 2.878, 18.282], [8.413, 6.373, 23.881], [6.673, 3.974, 21.874], [4.917, 1.12, 23.876], [6.819, 4.284, 14.182], [4.917, 2.56, 22.35], [6.674, 9.224, 21.868], [8.474, 1.578, 18.512], [1.416, 7.81, 22.348], [1.415, 6.372, 23.881], [8.417, 7.812, 22.349], [1.412, 6.747, 18.481], [10.123, 0.36, 18.2], [8.63, 5.411, 15.822], [1.208, 2.245, 16.35], [1.396, 8.057, 20.219], [10.166, 10.472, 23.454], [3.177, 9.319, 19.76], [6.667, 2.792, 18.387], [6.529, 8.132, 18.046], [3.168, 6.696, 22.067], [6.669, 10.475, 23.453], [10.168, 9.224, 21.867], [5.08, 3.2, 16.415], [6.565, 4.251, 19.774], [8.347, 8.09, 20.137], [1.416, 2.563, 22.358], [8.418, 2.564, 22.355], [3.165, 10.471, 23.453], [8.421, 3.93, 23.832], [2.652, 10.296, 17.796], [10.271, 8.035, 18.334], [3.165, 5.224, 23.458], [6.67, 1.446, 22.063], [4.272, 8.556, 16.244], [4.918, 6.372, 23.884], [8.42, 9.178, 23.824], [6.927, 3.961, 16.181], [3.166, 9.223, 21.866], [4.844, 0.11, 19.446], [9.812, 3.088, 14.478], [6.906, 0.298, 17.799], [5.618, 5.531, 11.262], [0.556, 1.021, 14.338], [6.583, 9.371, 16.006], [5.122, 5.803, 13.325], [1.548, 7.269, 16.422], [2.474, 9.537, 12.09], [10.316, 2.246, 12.081], [8.476, 3.373, 12.832], [3.957, 5.819, 15.324], [4.709, 6.559, 17.586], [2.921, 5.167, 17.862], [2.355, 7.452, 14.676], [8.322, 0.09, 19.952], [2.346, 2.132, 13.683], [6.434, 6.864, 15.074], [10.321, 5.372, 17.952], [3.194, 7.736, 18.507], [8.493, 6.829, 18.183], [3.189, 2.524, 18.242], [3.041, 3.693, 15.704], [8.454, 7.981, 16.058], [4.058, 3.866, 13.328]]}, "structure_after_r2SCAN": {"cell_angstrom": [10.5, 10.5, 29.0], "elements": "O Si Si Si O O O Si O O O O O O O Si O O Si Si O O Si O O Si O O Si O Si O Si O Si O O O Si O O O O O Si Si O O O Si O O O O Si O O Si O O O O O Si O Si O Si Si Si O O O O O Hf O Hf O O Hf Hf Hf Hf Hf O O O Hf O O O O Hf O Hf O O O O O O O O O O O O O Hf O Hf Hf O Hf Hf O O O O Hf Hf O O O Hf O O Hf O Hf Hf Hf O O O Hf O O O O Hf O O O O O Ce Ce Ce O O O Ce O Ce O Ce O O O O O Ce O Ce O O", "tags": "111010100110101011000100100011101000011111101111011010101000010100111010111121111111212121222221221212221222122122211111211122211122221122122121111111111111111111111111", "positions_angstrom": [[0.377, 8.16, 12.7], [5.935, 9.815, 10.01], [0.975, 9.202, 11.523], [6.634, 8.382, 7.374], [4.552, 0.725, 16.123], [3.826, 2.789, 8.689], [7.011, 10.139, 11.185], [9.465, 2.589, 8.142], [0.504, 2.255, 7.678], [8.5, 7.008, 13.362], [1.052, 8.499, 10.081], [0.215, 10.23, 7.635], [4.724, 8.918, 10.673], [9.564, 5.928, 5.954], [5.208, 0.688, 9.543], [0.152, 10.073, 6.0], [7.151, 1.69, 12.87], [5.824, 3.058, 10.477], [8.408, 1.641, 5.705], [4.251, 2.934, 7.149], [5.741, 6.997, 7.376], [2.255, 9.989, 14.946], [5.97, 5.375, 7.297], [7.142, 5.053, 6.233], [7.914, 4.533, 10.964], [5.689, 0.572, 5.967], [8.088, 7.968, 6.831], [10.138, 7.206, 8.265], [10.397, 1.341, 10.758], [10.492, 5.556, 12.49], [6.433, 4.56, 10.325], [8.391, 1.663, 7.34], [4.608, 2.13, 9.968], [6.766, 9.087, 8.816], [2.854, 0.858, 6.013], [1.548, 0.157, 5.341], [4.211, 0.313, 5.297], [1.239, 1.03, 9.858], [0.159, 7.174, 9.752], [1.266, 4.944, 15.25], [2.528, 6.271, 12.532], [6.986, 9.729, 13.836], [1.934, 3.887, 11.571], [4.683, 4.481, 6.85], [9.731, 6.991, 12.349], [4.072, 9.317, 12.122], [4.248, 8.119, 13.19], [9.351, 2.027, 9.686], [3.076, 2.492, 6.088], [3.332, 10.121, 16.141], [1.095, 5.921, 10.181], [6.43, 4.784, 8.733], [9.381, 7.241, 10.792], [9.149, 4.119, 7.745], [7.985, 6.916, 14.906], [2.651, 0.53, 7.623], [10.339, 10.36, 11.521], [9.586, 7.378, 6.731], [9.504, 0.503, 5.306], [8.792, 3.213, 5.306], [6.974, 1.133, 5.116], [3.605, 2.026, 11.232], [6.045, 9.573, 6.461], [3.016, 2.983, 12.393], [5.433, 1.809, 7.004], [8.686, 4.574, 6.251], [9.42, 0.315, 14.924], [6.547, 0.236, 12.639], [1.464, 5.405, 11.699], [1.196, 0.878, 8.257], [4.895, 0.125, 12.646], [10.424, 8.464, 5.834], [8.419, 3.011, 19.97], [1.397, 0.292, 19.755], [1.356, 2.996, 19.924], [10.188, 4.017, 16.139], [10.089, 1.674, 21.824], [3.097, 4.298, 19.458], [4.894, 8.447, 20.056], [8.336, 2.917, 16.388], [1.293, 1.666, 18.253], [10.119, 4.44, 19.576], [10.084, 9.688, 19.528], [6.524, 9.612, 19.48], [6.589, 5.453, 23.212], [1.376, 5.537, 19.773], [4.84, 9.405, 23.576], [8.315, 5.513, 19.597], [4.84, 8.037, 22.106], [6.605, 5.521, 17.539], [3.084, 4.203, 21.626], [6.588, 6.921, 21.818], [10.092, 4.203, 21.629], [10.088, 5.452, 23.215], [3.086, 1.674, 21.821], [4.975, 1.845, 17.878], [4.836, 4.156, 23.577], [1.341, 9.402, 23.578], [4.79, 5.547, 19.395], [10.088, 6.922, 21.822], [4.827, 3.053, 19.938], [1.34, 4.155, 23.589], [1.338, 1.345, 23.639], [8.338, 1.348, 23.638], [10.161, 3.076, 18.078], [8.335, 6.6, 23.636], [6.596, 4.201, 21.629], [4.84, 1.346, 23.631], [6.78, 4.434, 14.012], [4.839, 2.787, 22.105], [6.596, 9.45, 21.623], [8.409, 1.782, 18.297], [1.338, 8.037, 22.103], [1.337, 6.598, 23.636], [8.339, 8.039, 22.104], [1.331, 6.96, 18.275], [10.058, 0.567, 17.982], [8.58, 5.584, 15.671], [1.125, 2.429, 16.173], [1.323, 8.279, 19.979], [10.088, 10.699, 23.209], [3.108, 9.529, 19.522], [6.612, 3.002, 18.152], [6.457, 8.34, 17.811], [3.09, 6.923, 21.822], [6.591, 10.702, 23.208], [10.091, 9.451, 21.622], [5.022, 3.388, 16.21], [6.493, 4.461, 19.543], [8.258, 8.302, 19.887], [1.338, 2.79, 22.112], [8.34, 2.791, 22.11], [3.088, 10.698, 23.208], [8.344, 4.157, 23.587], [2.576, 10.476, 17.561], [10.189, 8.24, 18.114], [3.087, 5.451, 23.213], [6.592, 1.673, 21.818], [4.229, 8.728, 16.052], [4.84, 6.599, 23.639], [8.342, 9.405, 23.579], [6.866, 4.141, 16.014], [3.088, 9.45, 21.621], [4.766, 0.316, 19.203], [9.786, 3.28, 14.315], [6.834, 0.508, 17.575], [5.544, 5.636, 11.147], [0.431, 1.107, 14.254], [6.536, 9.572, 15.844], [5.084, 5.908, 13.203], [1.476, 7.453, 16.24], [2.447, 9.633, 12.027], [10.298, 2.248, 12.054], [8.43, 3.432, 12.726], [3.885, 5.977, 15.154], [4.622, 6.738, 17.358], [2.847, 5.364, 17.648], [2.297, 7.588, 14.493], [8.247, 0.306, 19.725], [2.341, 2.239, 13.658], [6.369, 6.961, 14.97], [10.25, 5.583, 17.756], [3.127, 7.929, 18.292], [8.408, 7.024, 17.969], [3.113, 2.728, 17.992], [2.964, 3.81, 15.496], [8.391, 8.166, 15.86], [4.044, 3.954, 13.204]]}, "run_times": ["melt and quench of 2 cells with the learned potential PET-MAD, 64 runs (168 atoms): 2,114 to 5,692 s each on 4 vCPUs (AMD EPYC, Intel Xeon).", "r²SCAN relaxation, 128 runs (168 atoms): 595 to 18,327 s each on 16 vCPUs (AMD EPYC, Intel Xeon).", "HSE06 single point, 4 runs (168 atoms): 548 to 1,435 s each on 16 vCPUs (AMD EPYC, Intel Xeon)."]}